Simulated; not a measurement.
{"formula": "La6CoIr2", "space_group": "P2_1/c", "property": "Bader charges", "method": {"name": "r²SCAN, with Bader's analysis of the density", "program": "our DFT code", "known_error": "In our tests on over 100 crystals, our DFT code's and VASP's mean charges of an element differed by 0.01 e in the median, and by about 0.3 e at most, in perchlorates, where our DFT code's match a calculation with all the electrons."}, "notes": ["Sites are numbered by element in the order of the structure's list, and are given only where an element's atoms differ by 0.05 e or more.", "A Bader charge is not an oxidation state: in a salt it's usually smaller, and in an alloy it also counts how the atoms share the space.", "Our own script averages the atoms' charges, and gives any maximum of the density on a bond between two like atoms of a non-metal or metalloid to those atoms.", "Electrons between the atoms, as in an electride, count as an atom's unless the density has a maximum there.", "The values leave out spin–orbit coupling.", "The remaining notes are on the crystal's structure and ground state.", "r²SCAN puts the magnetic metals Cr, Fe and Co too low in energy beside many of their compounds, so one that has been made can seem unstable, most of all where that element is among its competing phases."], "values": {"mean_charges_e": {"La": 0.95, "Co": -1.49, "Ir": -2.12}, "charges_of_unlike_sites_e": {"La1": 0.91, "La2": 0.98, "La3": 0.98}, "mean_basin_volumes_Å3": {"La": 29.5, "Co": 23.4, "Ir": 35.1}}, "structure": {"cell": {"a": 6.93, "b": 7.418, "c": 12.223, "beta": 120.64}, "sites": [["La", "4e", 0.074, 0.0684, 0.2416], ["La", "4e", 0.2721, 0.686, 0.0895], ["La", "4e", 0.3704, 0.1734, 0.0604], ["Co", "2a", 0, 0, 0], ["Ir", "4e", 0.3227, 0.106, 0.7813]], "relaxed_in": "r²SCAN", "starting_structure": "a calculated one from the Alexandria database"}, "ground_state": {"method": "r²SCAN", "program": "our DFT code", "energy_above_hull_meV_per_atom": 56, "magnetic_order": "none"}, "run_times": {"this_property": ["Our DFT code, r²SCAN single point with Bader charges (18 atoms, 168 k-points): 76 s on 16 vCPUs (Intel Xeon)."]}}